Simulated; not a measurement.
{"formula": "ZnTe", "space_group": "F-43m", "property": "point defect", "of": {"defect": "C on Te's site"}, "method": {"name": "HSE06 supercell at one k-point, with the atoms relaxed from where r²SCAN+rVV10 left them after a search in PBEsol, and corrected for its size, with r²SCAN+rVV10's changes of energy in a larger supercell of 128 atoms", "program": "VASP 6.6.1, with our DFT code for the band gap and the permittivities, and pydefect 0.10.1 for the correction", "known_error": "This sort of defect wasn't checked systematically, but donors' levels deeper than 0.1 eV were 0.3 eV from measured ones on average, and anion vacancies' 0.5 eV; those tests had no larger supercell and no relaxation in the hybrid. This method failed a later check on impurities of many sorts, though it would have passed without the cases in Ge. It missed 11 of 52 measured levels, and we allowed at most a fifth. With each missed one put at a band edge, it was off by 17% of the gap on average, and a guess of mid-gap by 24%. That leaves out 54 more, which it hadn't settled or hadn't been run for. Of the 33 in hosts other than Ge it missed 2, and was off by 9%, against that guess's 24%."}, "notes": ["Charges from 0 to −2 were calculated, in a supercell of 54 atoms whose images lie 12.9 Å apart. There, at one mean-value k-point, away from Γ, VASP relaxed ten defect structures with PBEsol, and then, with r²SCAN+rVV10, the best at each charge that the defect held. A relaxation stops, often at its first step in the second functional, once it is predicted to gain under 4 meV more in the first or 8 meV in the second, and that gain is counted. One that runs out of steps may have up to 50 meV left. The size correction (after Kumagai and Oba) uses a static permittivity of 10.3.", "Only the nearest neighbours are listed, so longer bonds may be left out.", "The remaining notes are on the crystal's structure and ground state.", "The gap in r²SCAN+rVV10 is typically 20 to 30% too narrow, by our tests.", "With spin–orbit coupling a gap in r²SCAN+rVV10 is usually too narrow, so it needn't be nearer the real one than the gap without."], "caution": "Some of these results are doubtful; see the notes after them.", "values": {"host_band_gap_eV": 2.32, "stable_charges": [0, -1, -2], "further_charges_may_be_stable": true, "transition_levels": [{"charges": "0/-1", "above_valence_band_eV": null, "below_conduction_band_eV": null}, {"charges": "-1/-2", "above_valence_band_eV": null, "below_conduction_band_eV": null}]}, "structure": {"cell": {"a": 6.082}, "sites": [["Zn", "4a", 0, 0, 0], ["Te", "4c", 0.25, 0.25, 0.25]], "relaxed_in": "r²SCAN+rVV10", "starting_structure": "a measured one from the Crystallography Open Database"}, "ground_state": {"method": "r²SCAN+rVV10", "program": "our DFT code", "energy_above_hull_meV_per_atom": 0, "magnetic_order": "none"}, "notes_on_the_results": {"notes": ["VASP then relaxed the perfect cell and four of the defect's structures in HSE06, on the same lattice but without dispersion forces. The perfect cell's atoms hardly moved. The valence-band top is the perfect cell's highest level, moved by r²SCAN's step from its k-point to the true top, and the gap of 2.3 eV is HSE06's by our DFT code. These values leave out spin–orbit coupling, which narrows the ground state's gap by 0.28 eV.", "A carrier is widely spread in the hybrid. In so small a cell its exchange with itself and the size correction then make its level too deep, so that isn't settled. In our tests such acceptors came out 0.15 to 0.35 eV deeper than measured.", "With r²SCAN+rVV10, VASP also relaxed the states that are stable or nearly so in a larger supercell, of 128 atoms whose images lie 17.2 Å apart, and corrected them likewise. That changed their energies by −0.01 eV at −1 and −0.08 eV at −2. HSE06 wasn't run in that cell, and its energies at those charges are given the same changes.", "As the Fermi level rises through the gap, the defect's charge goes from 0 to −1, then −2. (0/−1) isn't settled, and came out 0.21 eV above the valence-band top and 2.11 eV below the conduction-band bottom. (−1/−2) isn't settled, and came out 0.52 eV above the valence-band top and 1.80 eV below the conduction-band bottom. No positive state was found to be stable in the gap.", "Counting from the valence-band top, the study from r²SCAN+rVV10's energies, in the same gap, has (0/−1) not settled; (−1/−2) at 0.40 eV.", "At a charge of −2, it has 4 Zn at 1.97 Å, where Te had 4 Zn at 2.63 Å. At a charge of −1, with one unpaired electron and 33% of the atoms' spin on one C and two Te, it has 4 Zn at 1.99 Å, where Te had 4 Zn at 2.63 Å. At a charge of 0, it has 4 Zn at 1.97 to 2.00 Å, where Te had 4 Zn at 2.63 Å.", "The defect's own relaxation in HSE06 gained 0.00 eV at 0, 0.01 eV at −1 and 0.00 eV at −2. At a charge of 0 and −1 a carrier has a wide orbital, which in so small a cell gains up to 0.09 eV too much by exchange with itself, so it may be bound that much less.", "The following capture's numbers are only for information, and aren't settled, since its level isn't. At a charge of −1 the defect can capture an electron from the conduction-band bottom, which frees 1.80 eV. The atoms then move, by 1.1 amu^½ Å in mass-weighted distance, and give 0.08 eV to phonons, so the emission peaks at 1.72 eV. Of that relaxation, 0.06 eV is the correction for the cell's size, mostly for the ions' polarisation beyond it. The motion and its forces are only those within the cell. They relax too little within the cell for the phonons' energy to be told from noise, but by a classical estimate the band is 0.15 eV wide at half its height at 300 K. As it came, that energy is 32 meV, for a Huang–Rhys factor of 2.5, which is only for information. The two states' parabolas cross 8.9 eV up, which is the classical barrier to capture without light. Any error in HSE06's gap passes into these energies.", "No run was made at a positive charge, since the search stops where PBEsol shows no level of the defect's own for more holes, so such a state isn't ruled out.", "The functionals r²SCAN+rVV10, HSE06 and DD-RSH-CAM agree that this defect can turn negative (an acceptor level), and that it is stable at a charge of 0, −1 and −2. A level counts here however deep it is, and needn't dope the crystal. Further charges may be stable in each. No level has a value in two of them. These results aren't independent: each hybrid starts from r²SCAN+rVV10's structures and spins and tries no other charge, and r²SCAN+rVV10 takes HSE06's band edges."]}, "run_times": {"this_property": ["Our DFT code, r²SCAN single point, 2 runs (2 atoms): 4 s (6×6×6 k-mesh) and 5 s (9×9×9 k-mesh) on 4 vCPUs (AMD EPYC).", "Our DFT code, r²SCAN single point with band energies, 3 runs (2 atoms): from 3 s (6×6×6 k-mesh, bands at 9 k-points) to 4 s (6×6×6 k-mesh, bands at 45 k-points) on 4 vCPUs (AMD EPYC), summing to 10 s.", "Our DFT code, HSE06 single point with band energies (2 atoms, 6×6×6 k-mesh, bands at 3 k-points): 14 s on 16 vCPUs (AMD EPYC).", "Our DFT code, r²SCAN DFPT Γ-point phonons, permittivity and Born charges with their ground state (2 atoms, 7×7×7 k-mesh, further k-points of its own for the field's response): 13 s on 4 vCPUs (AMD EPYC).", "pydefect, finite-size charge corrections, 15 runs: 1 to 3 s each on 4 vCPUs, summing to 32 s.", "Its runs, timed or not, include those on the perfect crystal, and the semilocal search for the defect's structures."]}}